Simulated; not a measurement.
{"property": "charge levels of a point defect", "host": "zinc-blende GaP", "formula": "GaP", "space_group": "F-43m", "defect": "S on a site of P", "symbol": "S_P", "method": "The defects' values and the gaps are calculated by DFT, and not measured. The main ones are the hybrid HSE06's, with r²SCAN's beside them where those were obtained. The program is the DFT code, a plane-wave PAW code, at 420 eV, with one mean-value k-point in each supercell. In every functional the cell is held at r²SCAN's lattice, and the host's sites and the distances between them are r²SCAN's. At each charge r²SCAN relaxed many starts in the small cell (sites, bonds made or broken, spins and random moves), and the best of those in the main cell. HSE06 then relaxed the best few at the charges that might be stable, with further starts where a carrier might settle on one atom. In the main cell the lowest states' energies add r²SCAN's change from that k-point to a 2×2×2 mesh. Charged cells have Kumagai and Oba's correction (Phys. Rev. B 89, 195205), by our own code, with the static permittivity. Band edges are the perfect crystal's in the same functional, a hybrid's from a coarse mesh plus r²SCAN's change to a fine one, and they aren't shifted to the measured gap. As a check of the size, r²SCAN's lowest structures were relaxed again in the large cell. There is no spin–orbit coupling, dispersion term or vibrational energy. Each run's spin is collinear and fixed. Open shells with no net spin were tried only on dangling bonds in a covalent crystal, or where some moments had turned over by themselves. Holes on separate anions were mostly tried only with parallel spins, so their net spin is undecided.", "known_error": "Against 60 measured levels of pairs, most of them in Si and none a deep one in an oxide, this method's HSE06 missed by 0.09 eV on average and by at most 0.42, so close levels or spins may be in the wrong order, and 14 of the 60 came out metastable or at or beyond a band's edge. Against 18 measured binding energies HSE06 missed by 0.21 eV on average and by at most 0.74, nearly always binding too strongly. Other functionals' values weren't checked against measurements. Levels in wide-gap oxides and nitrides are probably less sure, since they move with the share of exact exchange. The large cell moved about 95% of r²SCAN's levels and bindings by 0.09 eV or less, though it tends to move a layered host's further. Searching 61 defects again, with three times the random moves, found a lower state in HSE06 for 5 of them, by 0.2 to 0.5 eV, and at 7 of 183 stable charges.", "definitions": "Each charge has the lowest sites, shape and spin that were found for it, so a level may join states on unlike sites. Levels are thermodynamic. Stable charges, structures and unlabelled values are HSE06's. A level at or just beyond an edge is of a localised state, and may lie inside the real gap, above all where HSE06's is too narrow. Another functional's values are for the same charges, from its own valence band, and may lie outside its own gap. They're left out where no such state was obtained in it, or its lowest isn't counted. A state isn't counted if a carrier has over 30% of its weight spread on the far half of the atoms, so shallow, hydrogen-like levels are missing, and such a donor or acceptor shows as charged across the gap. Nor is one in which the host breaks down at an extreme charge, by joining its anions with more holes than the parts bring or by further atoms leaving their sites, though most that have a milder charge's shape do count, as do most pairs with v_O at +2. Such states weren't searched in full. A state's energy is its cell's less the perfect cell's, with its electrons exchanged at the valence band's top and no reservoir for its atoms. Its nearest atoms are in Å from its middle. An atom's moment is the spin in its share of the cell, which can be a neighbour's dangling bond's. A small v is a vacancy.", "notes_with_values_in_HSE06_unless_they_name_another_method": [], "band_gap_eV": {"HSE06": 2.24, "r2SCAN": 1.84}, "stable_charges_in_HSE06": [1], "charge_transition_levels": [], "states": [{"method": "HSE06, with r²SCAN's change to the finer mesh in its energy", "charge": 1, "stable_for_fermi_levels_eV": [0.0, 2.24], "net_spin_μB": 0, "structure": "One S lies on a 4-fold site of P, with 4 Ga at 2.44 to 2.45 Å.", "energy_eV": {"HSE06": -147.542}, "of_which_Kumagai_Oba_correction_eV": 0.107, "nearest_atoms": ["S 0.00 0.00 0.00", "Ga 1.41 -1.41 1.41", "Ga -1.41 1.41 1.42", "Ga -1.42 -1.41 -1.41", "Ga 1.42 1.42 -1.41"]}, {"method": "HSE06, with r²SCAN's change to the finer mesh in its energy", "charge": -1, "stable_for_fermi_levels_eV": null, "net_spin_μB": 0, "structure": "One Ga lies between the sites, with 3 P at 2.35 to 2.36 Å and 3 Ga at 2.93 to 2.94 Å. One S lies on a 4-fold site of P, with 3 Ga at 2.36 Å. A 4-fold site of Ga is empty, 1.20 Å from the Ga and 2.39 Å from the S. Those two atoms are 3.58 Å apart.", "energy_eV": {"HSE06": -142.823}, "of_which_Kumagai_Oba_correction_eV": 0.102}], "search": {"charges_tried": [-3, -2, -1, 0, 1, 2, 3], "r2SCAN_relaxations_in_the_small_cell": 387, "r2SCAN_relaxations_in_the_main_cell": 21, "HSE06_relaxations": 6}, "host_crystal": {"lattice": "relaxed in r²SCAN", "primitive_cell_Å": ["2.7255 -2.7255 0.0000", "-2.7255 0.0000 -2.7255", "2.7255 2.7255 0.0000"], "atoms_Å": ["Ga 0.0000 0.0000 0.0000", "P 1.3628 -1.3628 -1.3627"], "static_permittivity_in_r2SCAN_xx_yy_zz": [11.4, 11.4, 11.4], "supercells": {"small": {"atoms": 64, "nearest_image_Å": 10.9}, "main": {"atoms": 216, "nearest_image_Å": 16.4, "matrix": [[-3, -6, -3], [-3, 0, 3], [-3, 0, -3]], "k_point": [0.23, -0.23, -0.25]}, "large": {"atoms": 512, "nearest_image_Å": 21.8}}}, "run_times": ["search of many r²SCAN relaxations, four at a time, in the small cell, 7 runs (64 atoms): 267 to 2,296 s each on 16 vCPUs (AMD EPYC).", "r²SCAN relaxation, in the main cell, 22 runs: 4 to 13 s each on one H100.", "HSE06 band edges, in the primitive cell (2 atoms): 6 s on 32 vCPUs (AMD EPYC).", "r²SCAN band edges, in the primitive cell, 2 runs (2 atoms): 5 to 24 s each on 32 vCPUs (AMD EPYC).", "HSE06 relaxation, in the main cell, 7 runs: 10 to 23 s each on one H100.", "r²SCAN single point, in the main cell on 2×2×2 k-points, 11 runs: 7 to 12 s each on one H100.", "r²SCAN single point, in the main cell, 5 runs: 4 to 6 s each on one H100.", "r²SCAN relaxation, in the large cell, 4 runs: 11 to 24 s each on one H100."]}